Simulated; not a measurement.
{"formula": "BaPd2Si", "space_group": "Pnma", "property": "electric field gradients and quadrupole couplings", "method": {"name": "r²SCAN", "program": "our DFT code", "known_error": "In our tests on 74 crystals, 83 quadrupole couplings of various elements lay typically 10% from the measured ones, and within 25% four times in five, though small ones can be far off."}, "notes": ["The gradients are for atoms at rest. Vzz is the tensor's principal value of largest size. A coupling is the size of eQVzz/h, for the isotope's tabulated quadrupole moment Q (Stone, IAEA, INDC(NDS)-0833, 2021). A site's number counts its element's sites in the structure's order."], "caution": "Some of these results are doubtful; see the notes after them.", "values": {"sites": {"Ba": {"Vzz_1e21_V_per_m2": -9.44, "asymmetry": 0.17, "Vzz_axis": "towards a neighbouring Si", "isotope": "137Ba", "quadrupole_coupling_size_MHz": 53.9, "highest_NQR_line_MHz": 27.1}, "Pd1": {"Vzz_1e21_V_per_m2": 10.6, "asymmetry": 0.63, "isotope": "105Pd", "quadrupole_coupling_size_MHz": 170, "highest_NQR_line_MHz": 47.7}, "Pd2": {"Vzz_1e21_V_per_m2": -14.4, "asymmetry": 0.86, "isotope": "105Pd", "quadrupole_coupling_size_MHz": 230, "highest_NQR_line_MHz": 62.2}, "Si": {"Vzz_1e21_V_per_m2": -1.29, "asymmetry": 0.43}}}, "structure": {"cell": {"a": 7.414, "b": 4.489, "c": 11.173}, "sites": [["Ba", "4c", 0.1571, 0.25, 0.1288], ["Pd", "4c", 0.097, 0.25, 0.4435], ["Pd", "4c", 0.1465, 0.25, 0.8056], ["Si", "4c", 0.45, 0.25, 0.8666]], "relaxed_in": "r²SCAN", "starting_structure": "a calculated one from the Open Quantum Materials Database"}, "ground_state": {"method": "r²SCAN", "program": "our DFT code", "energy_above_hull_meV_per_atom": 4, "magnetic_order": "none"}, "notes_on_the_results": {"notes": ["The gradient at Pd1 and Pd2 is what is left of large parts that cancel. In our repeats of gradients over 0.3 × 10²¹ V/m² that passed our other checks, our DFT code's and VASP's sizes differed by over a quarter at 3 of 36 sites of Pd and 12 of 55 of Pt.", "At Pd1, Pd2 and Si, a coarser mesh of k-points may change the gradient by up to a quarter, or by 0.04 × 10²¹ V/m² where it is small.", "Where the asymmetry is near 1, Vzz's sign and axis say little."]}, "run_times": {"this_property": ["Our DFT code, r²SCAN single point with electric field gradients, 2 runs (16 atoms): 16 s (240 k-points) and 26 s (480 k-points) on 16 vCPUs (AMD EPYC)."]}}